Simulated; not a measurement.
{"material": "Pb(111) on Ta-ended TaN(0001) (tungsten carbide structure)", "family": "metal films on conducting carbides and nitrides", "design": {"metal": "Pb(111)", "substrate": "theta-TaN(0001):Ta"}, "interface": "Pb(111) on Ta-ended TaN(0001) (tungsten carbide structure)", "metal_structure": "fcc", "model": "A clean film on a clean face, at 0 K. It is strained to a common cell with at least six of its atoms to a layer, and never to a smaller one or a multiple of that, even where the two lattices match, so it usually meets the face at many different sites. The work of adhesion is the work to part them, or twice the metal's surface energy if that is less. The contact angle follows from it by the Young–Dupré equation.", "method": "r²SCAN+rVV10 with PAW at 450 eV, in the DFT code. The learned potential PET-MAD searched for the face's reconstruction and the film's placing, and DFT relaxed the lowest that it found, with the ceramic's lower half held and the film's outer layers rigid. There is no dipole correction. Each material's crystal and surface energy, and an insulator's band edges, were calculated once beforehand, and aren't among this design's timed runs.", "check_against_measurements": {"summary": "The work of adhesion was compared with published wetting, mostly read at second hand (Samsonov 1980, Xiao 1996, Nicholas 1998, Frage 2002, and others). Nearly all is of liquid drops, whose works were divided by 0.78, the median ratio of the liquids' measured tensions to the calculated surface energies. Only six pairs on these crystals were scored, too few for a verdict. Changes between Ag, Cu, Co and Ni on TiN were 0.89 J/m² off, against 1.68 for predicting none. The one change of substrate was 2.7 J/m² off, against a single doubtful angle for Co on ZrN, so the least change is supported only for a change of metal. On TiN and TiC, Ag, Cu, Co and Sn came out 0.5 to 1.2 J/m² too high. Pairs that reacted in the laboratory or were disputed were left out, though some are allowed here, such as Co on TiC. The angle was not scored, and the height is unchecked. Those six are all on the rock salt structure. Two that were found later, Cu on Mo₂C and Ag on Ti₂SnC, were missed by 0.1 and 0.2 J/m². The second was calculated to wet fully, so its value is just twice silver's surface energy. The other structures are unchecked, as are films of Sb, Bi and compounds.", "properties": {"work of adhesion": {"bar": "missed, with an error in a change of 1.30 J/m² where at most 0.45 was allowed, on 4 independent changes where 8 were needed", "least_change_taken_as_resolved": "1.5 J/m²"}}}, "warnings": ["This face's ending names its highest atoms, or an ionic crystal's highest cation, which needn't make up its whole outer plane."], "work_of_adhesion_J_per_m2": 0.93, "work_to_part_J_per_m2": 2.7, "work_to_part_before_sides_relax_J_per_m2": 3.13, "work_to_part_by_PET_MAD_J_per_m2": 3.22, "given_back_as_sides_relax_J_per_m2": {"film": 0.41, "ceramic": 0.02}, "contact_angle_degrees": 0, "metal_surface_energy_J_per_m2": 0.47, "ceramic_surface_energy_mean_of_both_faces_J_per_m2": 4.51, "first_layer_above_highest_ceramic_atom_angstrom": 2.51, "first_layer_to_nearest_ceramic_atom": {"Pb–Ta": {"least_angstrom": 2.82, "mean_angstrom": 2.93, "film_atoms": 9, "film_atoms_near_the_least": 9, "near_means_within_angstrom": 0.35}, "Pb–N": {"least_angstrom": 4.0, "mean_angstrom": 4.1, "film_atoms": 9, "film_atoms_near_the_least": 9, "near_means_within_angstrom": 0.35}}, "in_the_top_angstrom_of_a_cell_of_the_bare_face": "1 Ta", "area_angstrom2": 96.6, "film_principal_strains": [0.0052, 0.0052], "angle_as_laid_between_film_shortest_in_plane_bond_and_face_shortest_repeat_degrees": 13.9, "k_mesh": [3, 3, 1], "crystals": ["TaN is indexed in P-6m2, with a = 2.930 Å, c = 2.880 Å, as DFT relaxed it. It started from the Crystallography Open Database's entry 1538016, which PET-MAD relaxed first."], "structure_relaxed_by_PET_MAD": {"cell_angstrom": [[7.325, 7.612, 0.0], [-10.254, 2.537, 0.0], [0.0, 0.0, 29.506]], "elements": ["Ta", "Ta", "Ta", "Ta", "Ta", "Ta", "Ta", "Ta", "Ta", "Ta", "Ta", "Ta", "Ta", "N", "N", "N", "N", "N", "N", "N", "N", "N", "N", "N", "N", "N", "Ta", "Ta", "Ta", "Ta", "Ta", "Ta", "Ta", "Ta", "Ta", "Ta", "Ta", "Ta", "Ta", "N", "N", "N", "N", "N", "N", "N", "N", "N", "N", "N", "N", "N", "Ta", "Ta", "Ta", "Ta", "Ta", "Ta", "Ta", "Ta", "Ta", "Ta", "Ta", "Ta", "Ta", "N", "N", "N", "N", "N", "N", "N", "N", "N", "N", "N", "N", "N", "Pb", "Pb", "Pb", "Pb", "Pb", "Pb", "Pb", "Pb", "Pb", "Pb", "Pb", "Pb", "Pb", "Pb", "Pb", "Pb", "Pb", "Pb", "Pb", "Pb", "Pb", "Pb", "Pb", "Pb", "Pb", "Pb", "Pb", "Pb", "Pb", "Pb", "Pb", "Pb", "Pb", "Pb", "Pb", "Pb"], "positions_angstrom": [[-4.401, 7.623, 12.377], [-1.467, 7.61, 12.418], [1.453, 7.602, 12.369], [4.377, 7.596, 12.425], [-5.846, 5.115, 12.358], [-2.929, 5.088, 12.37], [-0.008, 5.065, 12.377], [2.888, 5.061, 12.36], [-7.313, 2.531, 12.378], [-4.401, 2.559, 12.424], [-1.443, 2.53, 12.425], [1.496, 2.503, 12.362], [-10.244, 2.528, 12.37], [2.929, 3.383, 10.905], [-4.384, 5.942, 10.913], [-1.469, 5.923, 10.929], [1.441, 5.92, 10.914], [-8.779, 3.362, 10.916], [-5.847, 3.394, 10.937], [-2.924, 3.379, 10.953], [0.003, 3.365, 10.938], [-2.928, 8.459, 10.929], [-0.002, 8.453, 10.928], [2.928, 8.466, 10.953], [-1.474, 0.843, 10.954], [4.376, 5.928, 10.938], [-4.397, 7.619, 9.488], [-1.465, 7.612, 9.49], [1.463, 7.614, 9.49], [4.391, 7.616, 9.501], [-5.856, 5.078, 9.485], [-2.928, 5.076, 9.49], [-0.004, 5.071, 9.488], [2.926, 5.078, 9.486], [-7.32, 2.536, 9.489], [-4.391, 2.54, 9.5], [-1.466, 2.534, 9.501], [1.465, 2.533, 9.486], [-0.001, -0.001, 9.49], [2.93, 3.383, 8.089], [-4.395, 5.92, 8.089], [-1.465, 5.92, 8.089], [1.465, 5.92, 8.089], [-8.79, 3.383, 8.089], [-5.86, 3.383, 8.089], [-2.93, 3.383, 8.089], [0.0, 3.383, 8.089], [-2.93, 8.458, 8.089], [0.0, 8.458, 8.089], [2.93, 8.458, 8.089], [-1.465, 0.846, 8.089], [4.395, 5.92, 8.089], [-4.395, 7.612, 6.539], [-1.465, 7.612, 6.539], [1.465, 7.612, 6.539], [4.395, 7.612, 6.539], [-5.86, 5.074, 6.539], [-2.93, 5.074, 6.539], [0.0, 5.074, 6.539], [2.93, 5.074, 6.539], [-7.324, 2.537, 6.539], [-4.395, 2.537, 6.539], [-1.465, 2.537, 6.539], [1.465, 2.537, 6.539], [-10.254, 2.537, 6.539], [2.931, 3.384, 5.5], [-4.394, 5.921, 5.5], [-1.464, 5.921, 5.5], [1.466, 5.921, 5.5], [-8.789, 3.384, 5.5], [-5.859, 3.384, 5.5], [-2.929, 3.384, 5.5], [0.001, 3.384, 5.5], [-2.929, 8.458, 5.5], [0.001, 8.458, 5.5], [2.931, 8.458, 5.5], [-1.464, 0.846, 5.5], [4.396, 5.921, 5.5], [-1.406, 9.546, 14.966], [5.945, 8.199, 14.98], [4.122, 14.313, 14.965], [2.627, 8.516, 14.977], [11.439, 12.957, 14.93], [1.052, 11.543, 14.927], [7.472, 14.191, 14.967], [7.994, 11.07, 14.923], [4.57, 11.199, 14.974], [1.392, 12.149, 18.104], [8.24, 10.524, 18.103], [-1.068, 9.64, 18.207], [4.828, 11.318, 18.214], [5.794, 7.956, 18.222], [3.882, 14.688, 18.201], [2.399, 8.782, 18.217], [10.716, 12.987, 18.108], [7.278, 13.906, 18.208], [12.113, 11.632, 21.146], [8.695, 12.478, 21.146], [9.672, 9.095, 21.146], [5.277, 13.324, 21.146], [6.254, 9.941, 21.146], [7.23, 6.558, 21.146], [2.836, 10.786, 21.146], [3.812, 7.403, 21.146], [0.394, 8.249, 21.146], [0.882, 10.222, 24.006], [7.719, 8.531, 24.006], [5.765, 15.297, 24.006], [4.3, 9.377, 24.006], [12.602, 13.606, 24.006], [3.324, 12.76, 24.006], [9.184, 14.451, 24.006], [10.16, 11.068, 24.006], [6.742, 11.914, 24.006]]}, "structure_relaxed_by_DFT": {"cell_angstrom": [[7.325, 7.612, 0.0], [-10.254, 2.537, 0.0], [0.0, 0.0, 29.506]], "elements": ["Ta", "Ta", "Ta", "Ta", "Ta", "Ta", "Ta", "Ta", "Ta", "Ta", "Ta", "Ta", "Ta", "N", "N", "N", "N", "N", "N", "N", "N", "N", "N", "N", "N", "N", "Ta", "Ta", "Ta", "Ta", "Ta", "Ta", "Ta", "Ta", "Ta", "Ta", "Ta", "Ta", "Ta", "N", "N", "N", "N", "N", "N", "N", "N", "N", "N", "N", "N", "N", "Ta", "Ta", "Ta", "Ta", "Ta", "Ta", "Ta", "Ta", "Ta", "Ta", "Ta", "Ta", "Ta", "N", "N", "N", "N", "N", "N", "N", "N", "N", "N", "N", "N", "N", "Pb", "Pb", "Pb", "Pb", "Pb", "Pb", "Pb", "Pb", "Pb", "Pb", "Pb", "Pb", "Pb", "Pb", "Pb", "Pb", "Pb", "Pb", "Pb", "Pb", "Pb", "Pb", "Pb", "Pb", "Pb", "Pb", "Pb", "Pb", "Pb", "Pb", "Pb", "Pb", "Pb", "Pb", "Pb", "Pb"], "positions_angstrom": [[-4.396, 7.618, 12.368], [-1.466, 7.611, 12.402], [1.451, 7.597, 12.36], [4.377, 7.599, 12.407], [-5.848, 5.12, 12.342], [-2.935, 5.094, 12.36], [-0.007, 5.072, 12.368], [2.883, 5.061, 12.344], [-7.32, 2.532, 12.369], [-4.398, 2.558, 12.406], [-1.446, 2.528, 12.407], [1.499, 2.502, 12.345], [-10.236, 2.53, 12.36], [2.929, 3.383, 10.901], [-4.386, 5.939, 10.907], [-1.468, 5.924, 10.924], [1.443, 5.919, 10.908], [-8.779, 3.365, 10.908], [-5.85, 3.394, 10.932], [-2.924, 3.382, 10.942], [0.005, 3.368, 10.933], [-2.926, 8.458, 10.925], [-0.002, 8.453, 10.925], [2.926, 8.464, 10.942], [-1.47, 0.84, 10.942], [4.379, 5.924, 10.933], [-4.396, 7.618, 9.488], [-1.465, 7.612, 9.492], [1.463, 7.614, 9.488], [4.392, 7.615, 9.5], [-5.856, 5.076, 9.482], [-2.928, 5.075, 9.488], [-0.005, 5.071, 9.488], [2.926, 5.077, 9.483], [-7.319, 2.535, 9.488], [-4.391, 2.538, 9.5], [-1.466, 2.534, 9.5], [1.464, 2.533, 9.483], [-0.001, -0.002, 9.488], [2.93, 3.383, 8.089], [-4.395, 5.92, 8.089], [-1.465, 5.92, 8.089], [1.465, 5.92, 8.089], [-8.79, 3.383, 8.089], [-5.86, 3.383, 8.089], [-2.93, 3.383, 8.089], [0.0, 3.383, 8.089], [-2.93, 8.458, 8.089], [0.0, 8.458, 8.089], [2.93, 8.458, 8.089], [-1.465, 0.846, 8.089], [4.395, 5.92, 8.089], [-4.395, 7.612, 6.539], [-1.465, 7.612, 6.539], [1.465, 7.612, 6.539], [4.395, 7.612, 6.539], [-5.86, 5.074, 6.539], [-2.93, 5.074, 6.539], [0.0, 5.074, 6.539], [2.93, 5.074, 6.539], [-7.324, 2.537, 6.539], [-4.395, 2.537, 6.539], [-1.465, 2.537, 6.539], [1.465, 2.537, 6.539], [-10.254, 2.537, 6.539], [2.931, 3.384, 5.5], [-4.394, 5.921, 5.5], [-1.464, 5.921, 5.5], [1.466, 5.921, 5.5], [-8.789, 3.384, 5.5], [-5.859, 3.384, 5.5], [-2.929, 3.384, 5.5], [0.001, 3.384, 5.5], [-2.929, 8.458, 5.5], [0.001, 8.458, 5.5], [2.931, 8.458, 5.5], [-1.464, 0.846, 5.5], [4.396, 5.921, 5.5], [-1.384, 9.53, 14.938], [5.935, 8.165, 14.927], [4.139, 14.334, 14.939], [2.622, 8.55, 14.928], [11.423, 12.925, 14.887], [1.052, 11.571, 14.886], [7.477, 14.181, 14.939], [8.027, 11.056, 14.885], [4.617, 11.205, 14.925], [1.339, 12.134, 18.07], [8.214, 10.566, 18.076], [-1.089, 9.637, 18.136], [4.772, 11.322, 18.126], [5.802, 7.988, 18.126], [3.863, 14.676, 18.127], [2.4, 8.771, 18.122], [10.744, 13.002, 18.066], [7.274, 13.911, 18.136], [12.12, 11.629, 20.996], [8.702, 12.475, 20.996], [9.679, 9.092, 20.996], [5.284, 13.32, 20.996], [6.261, 9.938, 20.996], [7.237, 6.554, 20.996], [2.842, 10.783, 20.996], [3.819, 7.4, 20.996], [0.401, 8.246, 20.996], [0.889, 10.219, 23.856], [7.726, 8.528, 23.856], [5.772, 15.294, 23.856], [4.307, 9.374, 23.856], [12.608, 13.602, 23.856], [3.331, 12.757, 23.856], [9.19, 14.448, 23.856], [10.167, 11.065, 23.856], [6.749, 11.911, 23.856]]}, "work_of_adhesion_is_capped": "The calculated work to part is larger than the metal's own work of cohesion, so the work of adhesion is the latter. The work to part is the interface's, and a margin of under about 0.1 J/m² doesn't settle which would break first.", "run_times": ["search of a film's placings with PET-MAD (114 atoms): 138 s on 16 vCPUs (AMD EPYC).", "r²SCAN+rVV10 relaxation of a slab, 6 runs (36 to 114 atoms): 42 to 1,368 s each on 16 vCPUs (AMD EPYC, Intel Xeon)."]}